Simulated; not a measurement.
{"formula": "Ba8IrAgAu2", "space_group": "P2/m", "property": "orbital make-up of the electronic states", "method": {"name": "r²SCAN, with Löwdin's projections of the states", "program": "our DFT code", "known_error": "In our tests on 61 crystals, our DFT code and VASP agreed within 0.05 eV on a centre and 1 point on a share nine times in ten, but another choice of orbitals often changes a share by 10 to 60% of itself, and typically moves a centre by 0.1 eV, or by 0.3 for an early metal's d and 0.7 for a metal's p."}, "notes": ["Our DFT code projects the states on free atoms' orbitals, made orthogonal by Löwdin's method, and our own script averages over energy, so counts and shares are approximate.", "A shell's centre is the mean energy of the middle 80% of its filled states, over all its element's atoms, and its marks are the means around their 10% and 90% points. Its count includes its share of the bonds, so a formally empty shell has one too.", "Energies are from the Fermi level, and states are counted down to −12 eV, or −17 for Ba 5p. A shell may have gaps between its marks, so its centre is a mean and needn't be a level. Weight in a distant band can pull a mark far out, and the centre too.", "Densities of states are of both spins, and are converged to about 5%, except beside narrow peaks and in dips. Those at the Fermi level are averaged over about 0.1 eV, so beside a steep edge they take in its tail.", "The rest of the states lies in shells that aren't named, such as most elements' outer s, or in no orbital, as between the atoms. Most metals' empty p shells aren't projected on, so their neighbours' counts and shares take in part of that weight.", "The empty d shell of Ba is projected on for the shares, and not for the counts.", "The d shell of Ba is wide enough to take in part of the neighbours' states, so its weight at the Fermi level can be too high.", "These states are calculated without spin–orbit coupling, which would split Au 5d, Ba 5p and Ir 5d."], "values": {"filled_shells": {"Ba 5p": {"electrons_per_atom": 6.0, "centre_eV": -14.44, "lower_mark_eV": -14.8, "upper_mark_eV": -14.2}, "Ir 5d": {"electrons_per_atom": 8.9, "centre_eV": -1.98, "lower_mark_eV": -2.1, "upper_mark_eV": -1.8}, "Ag 4d": {"electrons_per_atom": 9.9, "centre_eV": -5.23, "lower_mark_eV": -5.3, "upper_mark_eV": -5.2}, "Au 5d": {"electrons_per_atom": 9.9, "centre_eV": -4.85, "lower_mark_eV": -4.9, "upper_mark_eV": -4.8}}, "states_at_the_fermi_level_per_eV_per_atom": 0.61, "mean_states_per_eV_per_atom_in_ranges_from_the_fermi_level": {"−1.5 to 0 eV": 0.56, "−0.3 to 0 eV": 0.49, "0 to 0.3 eV": 0.82, "0 to 1.5 eV": 1.42}, "shares_at_the_fermi_level_percent": {"Ba 5d": 64, "Ir 5d": 2, "the rest": 34}, "states_at_the_fermi_level_per_eV_per_atom_of_its_element": {"Ba 5d": 0.58, "Ir 5d": 0.11, "Ag 4d": 0.012, "Au 5d": 0.018}}, "structure": {"cell": {"a": 7.662, "b": 9.625, "c": 7.752, "beta": 90.09}, "sites": [["Ba", "2m", 0.2723, 0, 0.7065], ["Ba", "2n", 0.2942, 0.5, 0.6835], ["Ba", "4o", 0.2052, 0.2293, 0.1847], ["Ir", "1a", 0, 0, 0], ["Ag", "1b", 0, 0.5, 0], ["Au", "2l", 0.5, 0.2443, 0.5]], "relaxed_in": "r²SCAN", "starting_structure": "a calculated one from the Alexandria database"}, "ground_state": {"method": "r²SCAN", "program": "our DFT code", "energy_above_hull_meV_per_atom": 8, "magnetic_order": "none"}, "notes_on_the_results": {"notes": ["Within 1.5 eV of the Fermi level the density of states, per eV and atom and averaged over about 0.1 eV, is highest (2.14) at +0.90 eV. Unaveraged, it is under 0.002, as in a gap or a very light band, from about −1.68 to −1.33 eV."]}, "run_times": {"this_property": ["Our DFT code, r²SCAN single point with density of states, 2 runs (12 atoms, 100 k-points, 567-point k-mesh for the density of states): 63 s to 2.6 min each on 16 vCPUs (Intel Xeon).", "Of these, the runs added for the analysis of the shells (methods run: r²SCAN) used 41 vCPU-minutes.", "Of these, the runs added for the analysis of the Fermi level (methods run: r²SCAN) used 17 vCPU-minutes.", "A calculation may also rest on runs that weren't added for it."]}}